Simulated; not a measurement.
{"material": "HfO2 with La on 12.5% of the cation sites and compensating vacancies on 3.12% of the O sites, with the dopants in quasi-random arrangement 2, stress-free", "series": ["HfO2 with 4 La on cation sites and 2 anion vacancies, in a cell of 32 formula units, stress-free: the dopants' arrangement changes", "HfO2 with 4 X on cation sites and 2 anion vacancies, in a cell of 32 formula units, with the dopants in quasi-random arrangement 2, stress-free: the element X changes", "HfO2 with 2n La on cation sites and n anion vacancies, in a cell of 32 formula units, with the dopants in quasi-random arrangement 2, stress-free: the number n changes"], "method": "Plane-wave PAW DFT in our DFT code, with static nuclei, in a neutral periodic cell of 32 formula units, Hf28La4O62. Structures were searched with the learned potential PET-MAD, which also proposed the steps, and relaxed on r²SCAN+rVV10's forces at the k-point (¼, ¼, ¼). Values in r²SCAN, PBEsol and LDA are each relaxed again in that functional, on its own lattice, and HSE06's are single points on the r²SCAN+rVV10 structures. Energies, gaps and charges are taken on four k-points that include Γ, after a search for lower electronic states, which also tries spin in the main method, and in the others if the gap is narrow. A gap is between the last filled and the first empty level there, a defect's included. The smooth cutoff is centred at 570 eV, or 510 eV in HSE06. The cell's edges are free and its angles held. The polar phase's long axis is a, its polar and spacer layers alternate along b, and its polar axis is c. Space groups are those of the pure oxides. The starting state was tested for a plateau by relaxing its atoms further, towards 0.001 eV/Å, and then its cell if they moved, and any fall of over 0.5 meV per formula unit was kept. The reversed states and any minimum on a route weren't tested so. The cations are in one fixed quasi-random arrangement. Coordinations are Hoppe's effective ones, with their weighted bond lengths. The dopants' and vacancies' sites aren't searched again in the reversed state, so it can differ in energy. Uniform reversal is a climbing elastic band on which the rows of anions along c are held in step, as is the ions' net shift along a and b. The atoms are otherwise free. A barrier is its top over the starting state. That top wasn't tested for a second unstable direction, so a lower way may lie beside it. The polarisation is half the charge that a reversal moves along c, by Berry phases. Those phases, and the images' and the reversed state's energies, are at (¼, ¼, ¼). The steepest slope is the field along c at which the band's own path would run downhill throughout. Nothing is relaxed in a field, so it only estimates the intrinsic coercive field. Real films switch by nuclei and moving walls, at lower fields. The free path holds no atoms, and its barrier depends on the cell's size. It was searched with PET-MAD, on which its way between the saddles rests. The other methods have only the saddle that is highest in the main one.", "known_errors": ["The checks against measurements give mean differences, for r²SCAN+rVV10 unless another method is named. Our marks were set beforehand. A value's is in brackets, and changes between compositions or stresses have to be within 50% of their size, with 80% going the right way.", "The polarisation by the tetragonal route, against spontaneous ones inferred from Y-doped HfO2 films: 12% off on 3 values (mark 20%). This met our marks.", "That polarisation, against √3 times the remanent one of (111) HfO2 films with Ce, Y or Zr: 2.1 times as large on 5 values (mark 20%); the changes are 46% off; 2 of 2 go the right way. This missed our marks. A remanent value counts only the part of a film that is polar and switches.", "The steepest slope of a uniform reversal's energy against its polarisation, on the route where it's least, against the coercive fields along c of (111) HfO2 films with Ce, Y or Zr: 7.7 times as large on 5 values (mark 50%). This missed our marks. Films switch by nuclei and moving walls.", "Barriers have no measured values. Other dopants weren't checked, nor the effects of vacancies or strain.", "VASP's r²SCAN+rVV10 differs by 4% on 22 barriers (of 74 meV per formula unit on average).", "In undoped crystals, on 24 barriers (of 106 meV per formula unit on average), the differences from the RPA are 5% for r²SCAN+rVV10, 7% for r²SCAN, 5% for PBEsol, 9% for LDA and 12% for HSE06.", "The free path is searched twice, the second time harder, and the lower sound one is kept. ", "Our DFT code warns that the Berry phases' mesh is coarse, but 2×2×4 k-points changed 15 polarisations by 0.3% at most.", "Another quasi-random arrangement of the dopants changed 48 uniform barriers by 11% on average, and 37 meV per formula unit at most."], "doubts": ["Some of these results are doubtful; see the notes after them."], "starting_state": {"r²SCAN+rVV10": {"a_b_c_A": [5.284, 5.119, 5.14], "volume_per_cation_site_A3": 34.76, "by_element": {"La": {"coordination": 7.1, "bond_A": 2.422, "bader_charge_e": 2.15}, "Hf": {"coordination": 6.4, "bond_A": 2.123, "bader_charge_e": 2.72}, "O": {"coordination": 3.2, "bond_A": 2.138, "bader_charge_e": -1.37}}, "mean_anion_shifts_from_fluorite_A": {"tetragonal_along_a": 0.293, "polar_along_c": 0.219, "antipolar_along_c": 0.22}}, "gap_eV": {"r²SCAN+rVV10": 4.34, "HSE06": 5.47}}, "uniform_reversal": {"by the tetragonal structure": {"motion": "The threefold oxygens go back through their fluorite sites, and the same layers end polar.", "barrier_meV_per_formula_unit": {"r²SCAN+rVV10": 31.1, "r²SCAN": 34.2, "PBEsol": 26.3, "HSE06": 29.9}, "polarisation_uC_per_cm2": {"r²SCAN+rVV10": 39.7, "r²SCAN": 38.7, "PBEsol": 39.2}, "steepest_slope_as_a_field_there_and_back_MV_per_cm": {"r²SCAN+rVV10": [7.9, 11.6], "PBEsol": [6.2, 8.4]}, "reversed_state's_energy_meV_per_formula_unit": {"r²SCAN+rVV10": 23.7, "r²SCAN": 22.9, "PBEsol": 20.2}, "no_field": "In r²SCAN the band takes another way, or is too irregular for one.", "r²SCAN+rVV10": {"band": "It began as a straight one by the undistorted tetragonal structure, since a band by way of the relaxed tetragonal minimum was higher.", "anions'_mean_travel_against_the_cations_A": 0.446, "effective_charge_of_an_anion_over_that_travel_e": -1.99, "images": {"charge_switched_uC_per_cm2": [0.0, 5.6, 11.2, 17.0, 28.1, 28.0, 33.1, 31.7, 36.1, 37.8, 39.0, 46.0, 48.7, 49.3, 61.0, 67.6, 68.2, 70.9, 74.9, 79.4], "energy_meV_per_formula_unit": [0.0, 3.2, 11.0, 20.4, 27.1, 27.1, 27.9, 27.1, 30.3, 30.1, 30.9, 27.4, 25.9, 18.2, 26.1, 30.9, 31.0, 29.3, 25.7, 23.7], "largest_force_left_eV_per_A": 0.08}}, "top": {"r²SCAN+rVV10": {"a_b_c_A": [5.245, 5.138, 5.14], "volume_per_cation_site_A3": 34.63, "by_element": {"La": {"coordination": 7.5, "bond_A": 2.426, "bader_charge_e": 2.15}, "Hf": {"coordination": 6.4, "bond_A": 2.126, "bader_charge_e": 2.72}, "O": {"coordination": 3.2, "bond_A": 2.143, "bader_charge_e": -1.37}}, "mean_anion_shifts_from_fluorite_A": {"tetragonal_along_a": 0.232, "polar_along_c": -0.157, "antipolar_along_c": -0.127}}, "gap_eV": {"r²SCAN+rVV10": 4.54, "HSE06": 5.66}}}, "with the layers changing roles": {"motion": "The spacer layers turn polar as the polar ones turn into spacers. Halfway is the Pbcn structure, or the tetragonal one where the antipolar shift vanishes.", "no_band_to_a_reversed_state": "In r²SCAN+rVV10 the reversed state distorted past our own limits for counting it as that phase, or changed its variant. It ended 0.37 Å rms from the pure polar phase, with 7 atoms over 0.7 Å from its sites, and 39% of the way to the tetragonal phase."}, "across the cation planes": {"motion": "The threefold oxygens go on through a plane of cations, by the Pbcm structure. That moves charge the opposite way to the other two routes.", "no_band_to_a_reversed_state": "In r²SCAN+rVV10 the reversed state relaxed to a structure nearer to the tetragonal phase. It ended 0.39 Å rms from the pure tetragonal phase, with 8 atoms over 0.7 Å from its sites, and 27% of the way to the antipolar phase."}}, "lowest_free_path_found": {"search": "PET-MAD relaxed 6 paths, towards 1 reversed state. The one that was kept, by its r²SCAN+rVV10 top, began as the route by the tetragonal structure, taken as a moving front. It has 3 high summits in PET-MAD, of which r²SCAN+rVV10 refined 1.", "barrier_meV_per_formula_unit": {"r²SCAN+rVV10": 24.0, "r²SCAN": 24.3, "PBEsol": 20.5, "HSE06": 21.6}, "r²SCAN+rVV10": {"barrier_eV_per_cell": 0.77, "barrier_over_the_lowest_uniform_one": 0.77, "rows_of_oxygen_at_the_top": {"under a fifth of the way": 0, "on their way": 0, "over four fifths of the way": 8}}, "top": {"r²SCAN+rVV10": {"a_b_c_A": [5.267, 5.134, 5.144], "volume_per_cation_site_A3": 34.78, "by_element": {"La": {"coordination": 7.3, "bond_A": 2.422, "bader_charge_e": 2.16}, "Hf": {"coordination": 6.4, "bond_A": 2.125, "bader_charge_e": 2.72}, "O": {"coordination": 3.2, "bond_A": 2.139, "bader_charge_e": -1.37}}, "mean_anion_shifts_from_fluorite_A": {"tetragonal_along_a": 0.272, "polar_along_c": -0.205, "antipolar_along_c": -0.188}}, "gap_eV": {"r²SCAN+rVV10": 4.53, "HSE06": 5.65}}}, "changes": {"from": "HfO2 with La on 12.5% of the cation sites and compensating vacancies on 3.12% of the O sites, stress-free", "the barrier on the lowest free path found, in meV per formula unit": {"r²SCAN+rVV10": -64.8, "r²SCAN": -62.5, "PBEsol": -64.0, "HSE06": -66.4, "methods_agree_on_the_sign": "yes among these, but there is no value in LDA", "note": "The other case's record lists a doubt on this. The two paths lead to different reversed states, by different routes, which the methods can rank differently."}}, "r²SCAN+rVV10_structure_at_the_top_by_the_tetragonal_structure": {"cell_A": [[10.491, 0.0, 0.0], [0.0, 10.276, 0.0], [0.0, 0.0, 10.279]], "fractional_positions": {"La": "0.9936 0.0013 0.0184; 0.9963 0.2472 0.2608; 0.2503 0.9971 0.7579; 0.2530 0.4967 0.2667", "Hf": "0.9804 0.0105 0.5269; 0.0039 0.2541 0.7699; 0.9912 0.5093 0.0240; 0.9768 0.5167 0.5316; 0.0014 0.7512 0.2735; 0.0105 0.7407 0.7812; 0.2344 0.9980 0.2763; 0.2451 0.2547 0.9994; 0.2314 0.2607 0.5332; 0.2550 0.5184 0.7764; 0.2502 0.7577 0.0362; 0.2311 0.7416 0.5203; 0.5113 0.9813 0.0079; 0.4979 0.0145 0.5247; 0.5145 0.2552 0.2770; 0.5137 0.2434 0.7762; 0.4930 0.4931 0.0173; 0.4829 0.5114 0.5321; 0.5191 0.7267 0.2677; 0.5118 0.7373 0.7826; 0.7528 0.9960 0.2850; 0.7601 0.0123 0.7734; 0.7263 0.2395 0.0303; 0.7357 0.2475 0.5274; 0.7625 0.5005 0.2744; 0.7615 0.5079 0.7815; 0.7431 0.7430 0.0333; 0.7286 0.7486 0.5292", "O": "0.1800 0.1270 0.1373; 0.1046 0.0872 0.3914; 0.1208 0.1320 0.6324; 0.1123 0.1349 0.8859; 0.1127 0.3791 0.1005; 0.1648 0.3340 0.3770; 0.0717 0.3674 0.6143; 0.1727 0.3564 0.8457; 0.1302 0.6408 0.1389; 0.0952 0.6174 0.4077; 0.1325 0.6232 0.6542; 0.1088 0.6041 0.8939; 0.1130 0.8768 0.1557; 0.1562 0.8440 0.3781; 0.0831 0.8664 0.6358; 0.1438 0.8477 0.9006; 0.3781 0.1109 0.3569; 0.3914 0.1525 0.6338; 0.3822 0.1343 0.9155; 0.3738 0.3462 0.1194; 0.4262 0.3917 0.3835; 0.3173 0.4202 0.6078; 0.4146 0.3952 0.8602; 0.4026 0.6273 0.1390; 0.3722 0.6654 0.4002; 0.3844 0.6504 0.6569; 0.3574 0.6301 0.9064; 0.3613 0.8949 0.1409; 0.3364 0.9077 0.5420; 0.4050 0.8711 0.8800; 0.5865 0.1202 0.1421; 0.6135 0.1171 0.4015; 0.6345 0.1194 0.6510; 0.6189 0.1111 0.8960; 0.6071 0.3736 0.1271; 0.6757 0.3423 0.3604; 0.5724 0.3569 0.6153; 0.6623 0.3567 0.8692; 0.6450 0.6197 0.1516; 0.6090 0.5995 0.3944; 0.6344 0.6170 0.6504; 0.6132 0.6099 0.9010; 0.6040 0.8597 0.1350; 0.6220 0.8627 0.3878; 0.5708 0.8643 0.6399; 0.6536 0.8663 0.8917; 0.8319 0.1150 0.1470; 0.8490 0.1291 0.4066; 0.8813 0.1412 0.6477; 0.8545 0.1552 0.8880; 0.8485 0.3788 0.1178; 0.9083 0.4150 0.3804; 0.8204 0.4009 0.6247; 0.9200 0.4102 0.8626; 0.8909 0.6183 0.1544; 0.8436 0.6533 0.3966; 0.8800 0.6477 0.6518; 0.8600 0.6442 0.9023; 0.8485 0.8592 0.1449; 0.9046 0.8992 0.3718; 0.8137 0.9071 0.6037; 0.8992 0.8928 0.8444"}}, "notes_on_the_results": {"doubts": ["Of two searches for the stress-free polar phase, before any neutral vacancy was added, the less distorted cell was kept, which lay 24% of the way to another phase or variant. The other, at 34%, was 24 meV per formula unit lower in r²SCAN+rVV10.", "In LDA, the reversed state of the route by the tetragonal structure relaxed to a structure nearer to the cubic phase. It ended 0.39 Å rms from the pure cubic phase, with 7 atoms over 0.7 Å from its sites, and 20% of the way to the monoclinic phase.", "In LDA no saddle was found near the free path's top, so it has no value there."]}, "run_times": ["tighter r²SCAN+rVV10 relaxations of the phases in our DFT code, 4 runs (94 atoms): 71 to 253 s each on 8 vCPUs (AMD EPYC, Intel Xeon).", "one route's r²SCAN+rVV10 relaxations and elastic bands in our DFT code, with starts and steps from PET-MAD, 4 runs (94 atoms): 567 to 2,418 s each on 8 vCPUs (AMD EPYC, Intel Xeon).", "a search for paths with PET-MAD, and its r²SCAN+rVV10 saddles in our DFT code, 2 runs (94 atoms): 1,011 to 1,743 s each on 16 vCPUs (Intel Xeon).", "r²SCAN+rVV10 single points in our DFT code, with a search for lower electronic states and Bader charges (94 atoms): 4,865 s on 8 vCPUs (Intel Xeon).", "the phases, bands and saddle relaxed again in r²SCAN, in our DFT code, with steps from PET-MAD (94 atoms): 5,810 s on 8 vCPUs (Intel Xeon).", "tighter r²SCAN relaxations of the phases in our DFT code (94 atoms): 504 s on 8 vCPUs (AMD EPYC).", "r²SCAN single points in our DFT code, with a search for lower electronic states (94 atoms): 1,787 s on 8 vCPUs (Intel Xeon).", "the phases, bands and saddle relaxed again in PBEsol, in our DFT code, with steps from PET-MAD (94 atoms): 3,615 s on 8 vCPUs (Intel Xeon).", "tighter PBEsol relaxations of the phases in our DFT code (94 atoms): 210 s on 8 vCPUs (AMD EPYC).", "PBEsol single points in our DFT code, with a search for lower electronic states (94 atoms): 133 s on 8 vCPUs (AMD EPYC).", "the phases, bands and saddle relaxed again in LDA, in our DFT code, with steps from PET-MAD (94 atoms): 1,647 s on 8 vCPUs (Intel Xeon).", "tighter LDA relaxations of the phases in our DFT code (94 atoms): 184 s on 8 vCPUs (Intel Xeon).", "LDA single points in our DFT code, with a search for lower electronic states (94 atoms): 136 s on 8 vCPUs (Intel Xeon).", "HSE06 single points in our DFT code, with a search for lower electronic states (94 atoms): 3,364 s on 16 vCPUs (Intel Xeon).", "r²SCAN+rVV10 single points in our DFT code, with a search for lower electronic states and Berry phases (94 atoms): 1,598 s on 8 vCPUs (AMD EPYC).", "r²SCAN single points in our DFT code, with a search for lower electronic states and Berry phases (94 atoms): 2,439 s on 8 vCPUs (AMD EPYC).", "PBEsol single points in our DFT code, with a search for lower electronic states and Berry phases (94 atoms): 291 s on 8 vCPUs (AMD EPYC).", "HSE06 single points in our DFT code, with a search for lower electronic states (94 atoms): 15 s on one H100."]}